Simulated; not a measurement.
{"formula": "BN", "space_group": "F-43m", "property": "the electronic and static permittivities, Born charges and optical vibrations at Γ", "method": {"name": "the dielectric response, starting from the crystal as relaxed in r²SCAN+D4", "program": "our DFT code", "run_in": "r²SCAN+D4", "as_run": ["Our DFT code calculated the response to a field by perturbation theory in r²SCAN, and the vibrations at Γ from displacements in r²SCAN+D4, for the relaxed crystal."], "by_quantity": ["birefringence: r²SCAN, of the electrons alone, at long wavelengths; in size", "electronic permittivity: r²SCAN", "refractive index: r²SCAN, of the electrons alone, at long wavelengths"], "in_general": "Perturbation theory gives the electronic permittivity and, except in most magnets, the Born charges. Where it can't take the ground state's functional, another stands in. Harmonic vibrations give the ions' part. Against measurements, r²SCAN's electronic permittivity was typically 5% off (HSE06's 2%), at worst 31% high or 66% low, and the top frequency 3%. Across 120 crystals, r²SCAN's static permittivity was typically 4% off below 20, and 21% above. Our DFT code gives the electrons' response and force constants. A repeat uses VASP. Our own scripts take slopes where runs give only forces or Berry phases, impose symmetry and sum rules, find the modes, and apply Gonze and Lee's formulas."}, "notes": ["Our DFT code calculated the response to a field by perturbation theory in r²SCAN, and the vibrations at Γ from displacements in r²SCAN+D4, for the relaxed crystal."], "structure": {"cell": {"a": 3.603}, "sites": [["B", "4a", 0, 0, 0], ["N", "4c", 0.25, 0.25, 0.25]], "relaxed_in": "r²SCAN+D4", "starting_structure": "a measured one from the Crystallography Open Database"}, "values": {"electronic_permittivity": "4.45 (in r²SCAN)", "static_permittivity": 6.9, "refractive_index": "2.109 (in r²SCAN)", "birefringence": "0 (in r²SCAN)", "lowest_optical_vibration_at_Γ_in_cm⁻¹": 1051, "highest_vibration_at_Γ_without_the_longitudinal_shift_in_cm⁻¹": 1051, "highest_vibration_at_Γ_with_the_longitudinal_shift_in_cm⁻¹": 1309}, "notes_on_the_results": {"notes": ["Electronic permittivity ε∞, with the ions held: 4.45. Well below the gap and above the vibrations, the mean gives a refractive index of 2.109.", "Born charges in e, as means over directions: B +1.98, N −1.98.", "Static permittivity, with the ions free and the cell held: 6.90. The ions' part comes from the vibration at 1051 cm⁻¹, whose kinetic energy is 56% B and 44% N.", "Optical vibrations at Γ, without the longitudinal shift, in cm⁻¹: 1051* (×3). Those marked * are infrared-active. With the field that a long polar wave brings, the highest frequency in any direction is 1309 cm⁻¹."]}, "run_times": {"this_calculation": ["Our DFT code, r²SCAN+D4 finite-difference Γ-point phonons with their ground state (2 atoms, 9×9×9 k-mesh): 7 s on 4 vCPUs (Intel Xeon).", "Our DFT code, r²SCAN DFPT permittivity and Born charges with their ground state (2 atoms, 9×9×9 k-mesh, 10×10×10 k-mesh for the field's response in a reduced basis): 8 s on 4 vCPUs (Intel Xeon).", "Together these used 60 vCPU-seconds."]}}